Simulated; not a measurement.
{"material": "amorphous SiO₂/largely crystalline HfO₂ with an oxide layer of Y, at 10.9×10¹⁴ cations/cm²", "family": "thinner and thicker dipole layers between amorphous silica and largely crystalline hafnia", "design": {"dopant": "Y", "codopant": null, "share": 50, "cations": 12}, "added_cations_1e14_per_cm2": {"Y": 10.88}, "method": "Learned potentials made this structure. NEP89 quenched the two films, and PET-MAD relaxed them, and then, with every mass set to 25 u, melted the middle of the stack at 5000 K, held it at 3200 K for 4.5 ps, cooled it to 1400 K in 9 ps and then to 100 K, and relaxed it. r²SCAN at 500 eV (PAW, Γ point, dipole correction) then relaxed it for up to 12 steps, towards 0.12 eV/Å. Atoms tagged 0 stayed where the potentials put them, and those tagged 2 moved as one body. The undoped stacks' and crystalline oxides' values were calculated beforehand in the DFT code, with the same PAW files. A threshold shift is the vacuum step of a blank, which is the same stack with a layer of HfO₂, less this stack's. The blank's layer has as many cations as this one. What HSE06 adds to the blank is taken from a blank with eight. No cell was tested for whether bonds still join the silica to the hafnia.", "check_against_measurements": "At this dose the method failed its check. With La, Al and Y, mean shifts from the blank were 0.37 V off, where predicting no shift gives 0.29, though the three came out in the measured order. From the stack with no layer, which wasn't the check's zero, they were 0.20 V off. The measured values were interpolated or scaled from other doses, and the other elements and quantities are unchecked at this one. Measured with Y alone, in other stacks: −0.14 V for 0.1 nm of its oxide, and −0.22 V for 0.7 nm (Zheng et al., IEEE Transactions on Electron Devices, 2022).", "limits": "There is no silicon channel, gate metal or fixed charge, and the layer was put at the interface by hand. The potentials have no explicit long-range electrostatics. PET-MAD's energies favour large dipoles more than r²SCAN's do, so it probably exaggerates differences between layers. The slab's free faces can set its gap. The melt's height is fixed by an assumed volume for each oxide, which the added thickness mostly repeats.", "note": "This is one small glass. Its step scatters from glass to glass by 0.6 to 1.2 V, depending on the layer, so only the mean of many is a prediction. A state's shares are as the DFT code divides it among the atoms, and another division would give other shares.", "zero_of_the_shifts": "The blank only adds HfO₂ to HfO₂, which should shift nothing, yet its vacuum step lies 0.41 ± 0.05 V from that of the stack with no layer, for an unknown cause. So the zero of these shifts is unsure by about that much, and those from the blank were mostly more negative than the measured ones.", "threshold_shift_of_all_cells_V": {"mean": -0.667, "standard_error": 0.079, "cells": 128, "mean_from_the_stack_with_no_layer": -0.257}, "r2SCAN": {"vacuum_step_hafnia_less_silica_eV": -1.222, "slab_gap_eV": 4.303, "highest_filled_state_shares": {"O": 0.94, "Si": 0.0, "Hf": 0.01, "Y": 0.05}, "lowest_empty_state_shares": {"O": 0.41, "Si": 0.0, "Hf": 0.57, "Y": 0.02}, "threshold_shift_V": -1.029, "largest_force_left_eV_per_angstrom": 0.299, "dopants": {"Y": {"effective_coordination_number": 5.29, "oxygen_bond_angstrom": 2.274, "share_of_its_oxygens_on_Si": 0.38, "share_of_its_oxygens_on_Hf": 0.55}}, "Si_O_Si_bridges": 41, "oxygens_on_one_Si": 14, "O_O_bonds": 0}, "structure_from_the_learned_potentials": {"cell_angstrom": [10.5, 10.5, 30.0], "elements": "O O O O O Si Si Si Si O Si Si O O O O O O O O Si Si O O Si Si O O O O Si O O Si Si O O Si O O Si Si Si Si O Si O O O O O O Si Si O O O Si O O O O O Si O O O O O Si O O Hf O Hf Hf Hf Hf O O O O O O O O O O O Hf O O O O O O O O O O O O O O Hf Hf Hf O O O O O Hf Hf Hf O O O O O Hf Hf Hf Hf Hf Hf O Hf O Hf Hf O O O O O Hf Hf O O Hf O O O Y O O Y Y O Y O O O O O O O O Y O O O Y O Y Y Y Y Y O O Y O", "tags": "011010011110010011100101011000111100001111111011100001110000000000111001221111211121211221222121121212211212212121211212122122221122111121222112111111111111111111111111111111", "positions_angstrom": [[1.5, 6.109, 8.439], [9.338, 2.144, 11.787], [8.294, 10.321, 12.144], [9.453, 1.032, 5.112], [8.397, 7.135, 11.933], [4.208, 8.184, 6.117], [9.647, 2.476, 5.907], [6.946, 6.475, 11.58], [9.794, 6.343, 11.708], [3.622, 9.512, 10.203], [7.476, 4.215, 9.426], [3.072, 6.487, 8.305], [7.533, 4.379, 7.808], [9.482, 4.685, 12.0], [8.498, 3.562, 5.493], [2.8, 2.696, 7.431], [2.18, 1.425, 9.707], [1.048, 3.39, 10.883], [10.232, 0.245, 14.48], [9.347, 2.106, 7.47], [7.524, 4.675, 6.222], [9.927, 3.459, 11.008], [7.769, 8.031, 7.55], [10.019, 6.774, 16.998], [6.704, 9.218, 7.58], [0.365, 7.156, 8.829], [5.777, 7.524, 11.703], [3.265, 4.152, 5.347], [8.193, 6.123, 5.837], [9.105, 8.671, 5.31], [2.302, 2.314, 11.038], [0.936, 8.11, 15.377], [9.12, 0.575, 9.636], [5.419, 2.405, 11.161], [9.963, 10.041, 5.623], [0.976, 9.902, 5.104], [5.645, 8.907, 6.395], [2.952, 1.328, 8.296], [3.832, 3.015, 11.009], [2.306, 1.717, 12.543], [5.886, 5.58, 14.228], [2.64, 8.248, 10.452], [9.437, 0.52, 11.237], [10.098, 8.305, 16.36], [10.048, 6.501, 10.087], [2.338, 2.895, 5.874], [5.452, 0.781, 10.898], [3.409, 6.903, 9.861], [7.113, 5.608, 10.194], [3.351, 7.867, 7.47], [0.69, 3.065, 5.742], [9.98, 10.101, 7.245], [4.397, 5.188, 5.985], [4.944, 10.267, 9.718], [5.98, 9.226, 9.052], [4.342, 5.591, 13.726], [5.934, 4.643, 5.782], [2.359, 10.478, 5.719], [3.961, 5.355, 7.553], [3.424, 9.337, 5.297], [2.252, 0.192, 7.351], [2.692, 1.472, 5.124], [4.458, 0.77, 8.559], [8.807, 7.499, 6.444], [10.143, 7.243, 7.307], [4.354, 6.725, 5.37], [1.231, 8.368, 9.563], [9.01, 3.704, 9.711], [6.405, 3.127, 10.054], [9.003, 0.622, 8.027], [7.481, 0.161, 7.597], [0.366, 10.426, 11.548], [3.873, 4.952, 24.467], [5.023, 3.201, 24.892], [8.126, 8.424, 20.757], [5.423, 3.103, 19.518], [0.094, 6.634, 19.458], [8.319, 10.183, 14.1], [10.273, 3.21, 24.896], [1.859, 10.187, 21.13], [1.656, 8.193, 19.074], [1.39, 3.204, 21.228], [2.581, 3.208, 24.843], [9.227, 10.23, 21.025], [5.344, 4.952, 23.078], [6.836, 1.622, 19.149], [1.978, 0.861, 16.496], [5.343, 8.454, 23.076], [10.27, 10.21, 24.891], [5.774, 10.311, 19.226], [7.828, 10.208, 24.842], [7.87, 8.458, 22.884], [5.344, 1.455, 23.073], [6.656, 4.779, 19.132], [2.578, 10.205, 24.839], [4.502, 7.988, 17.054], [7.746, 1.487, 14.814], [2.622, 1.46, 22.884], [1.593, 1.678, 19.189], [2.621, 8.459, 22.879], [7.001, 6.796, 17.246], [5.02, 10.204, 24.889], [5.018, 6.702, 24.891], [4.358, 8.974, 19.766], [6.296, 8.38, 16.303], [1.209, 10.21, 23.366], [2.756, 1.61, 20.778], [7.872, 4.956, 22.886], [10.269, 6.707, 24.892], [4.334, 1.209, 19.633], [7.826, 6.711, 24.842], [6.926, 8.636, 19.104], [6.462, 3.204, 23.366], [8.158, 1.457, 20.719], [1.212, 3.211, 23.368], [4.207, 3.742, 18.129], [6.724, 6.73, 21.128], [7.873, 1.46, 22.885], [9.25, 6.566, 20.996], [7.83, 3.208, 24.843], [2.657, 4.926, 20.78], [3.871, 8.453, 24.464], [9.121, 8.457, 24.47], [7.985, 4.932, 20.726], [6.458, 6.704, 23.367], [9.124, 4.957, 24.47], [2.577, 6.709, 24.835], [3.876, 1.454, 24.467], [1.396, 6.669, 21.218], [0.132, 3.186, 19.308], [6.46, 10.206, 23.366], [0.093, 8.459, 23.08], [5.845, 10.344, 17.117], [6.703, 3.21, 21.266], [6.355, 9.609, 14.48], [6.507, 4.439, 15.184], [9.125, 1.459, 24.471], [2.81, 8.256, 20.702], [0.094, 1.463, 23.08], [2.622, 4.954, 22.882], [1.207, 6.708, 23.363], [9.21, 3.215, 20.835], [3.953, 3.381, 20.914], [0.092, 4.958, 23.078], [4.457, 8.036, 13.304], [6.678, 10.279, 21.155], [0.311, 3.181, 17.265], [2.604, 3.021, 16.856], [2.598, 9.225, 16.588], [9.534, 8.318, 19.306], [0.262, 10.128, 19.475], [4.056, 2.432, 15.276], [2.021, 4.293, 15.022], [6.05, 7.113, 14.701], [2.548, 8.31, 12.078], [1.435, 4.926, 19.187], [3.865, 6.452, 20.409], [9.507, 1.426, 18.932], [5.786, 2.689, 12.714], [5.56, 6.876, 19.058], [9.217, 4.62, 15.046], [0.363, 6.646, 12.83], [0.091, 9.584, 17.25], [3.492, 3.526, 13.611], [6.801, 5.349, 12.83], [8.246, 5.152, 16.999], [10.347, 1.193, 16.526], [0.532, 5.797, 14.844], [5.574, 0.996, 15.292], [1.552, 10.145, 13.299], [3.421, 9.571, 14.578], [8.66, 8.714, 15.642], [7.949, 3.5, 13.676], [9.323, 4.98, 18.984]]}, "structure_after_r2SCAN": {"cell_angstrom": [10.5, 10.5, 30.0], "elements": "O O O O O Si Si Si Si O Si Si O O O O O O O O Si Si O O Si Si O O O O Si O O Si Si O O Si O O Si Si Si Si O Si O O O O O O Si Si O O O Si O O O O O Si O O O O O Si O O Hf O Hf Hf Hf Hf O O O O O O O O O O O Hf O O O O O O O O O O O O O O Hf Hf Hf O O O O O Hf Hf Hf O O O O O Hf Hf Hf Hf Hf Hf O Hf O Hf Hf O O O O O Hf Hf O O Hf O O O Y O O Y Y O Y O O O O O O O O Y O O O Y O Y Y Y Y Y O O Y O", "tags": "011010011110010011100101011000111100001111111011100001110000000000111001221111211121211221222121121212211212212121211212122122221122111121222112111111111111111111111111111111", "positions_angstrom": [[1.5, 6.109, 8.439], [9.344, 2.152, 11.747], [8.263, 10.273, 11.878], [9.453, 1.032, 5.112], [8.307, 7.108, 11.879], [4.208, 8.184, 6.117], [9.647, 2.476, 5.907], [6.877, 6.452, 11.449], [9.721, 6.358, 11.624], [3.597, 9.498, 10.177], [7.487, 4.194, 9.406], [3.072, 6.487, 8.305], [7.533, 4.379, 7.808], [9.464, 4.699, 11.9], [8.498, 3.562, 5.493], [2.8, 2.696, 7.431], [2.161, 1.408, 9.689], [1.059, 3.393, 10.865], [10.053, 0.221, 14.141], [9.347, 2.106, 7.47], [7.524, 4.675, 6.222], [9.941, 3.463, 10.954], [7.769, 8.031, 7.55], [9.999, 6.838, 16.6], [6.704, 9.218, 7.58], [0.362, 7.162, 8.807], [5.692, 7.483, 11.558], [3.265, 4.152, 5.347], [8.193, 6.123, 5.837], [9.105, 8.671, 5.31], [2.304, 2.306, 11.007], [0.959, 8.306, 15.113], [9.185, 0.627, 9.598], [5.37, 2.369, 11.111], [9.963, 10.041, 5.623], [0.976, 9.902, 5.104], [5.645, 8.907, 6.395], [2.952, 1.328, 8.296], [3.831, 3.008, 10.889], [2.363, 1.75, 12.521], [5.863, 5.547, 14.014], [2.617, 8.236, 10.449], [9.496, 0.532, 11.177], [10.048, 8.393, 15.982], [9.978, 6.521, 10.014], [2.338, 2.895, 5.874], [5.435, 0.745, 10.882], [3.395, 6.895, 9.858], [7.106, 5.626, 10.058], [3.351, 7.867, 7.47], [0.69, 3.065, 5.742], [9.98, 10.101, 7.245], [4.397, 5.188, 5.985], [4.923, 10.234, 9.7], [5.97, 9.208, 9.041], [4.294, 5.634, 13.623], [5.934, 4.643, 5.782], [2.359, 10.478, 5.719], [3.961, 5.355, 7.553], [3.424, 9.337, 5.297], [2.252, 0.192, 7.351], [2.692, 1.472, 5.124], [4.458, 0.77, 8.559], [8.807, 7.499, 6.444], [10.143, 7.243, 7.307], [4.354, 6.725, 5.37], [1.218, 8.363, 9.554], [9.019, 3.679, 9.659], [6.445, 3.112, 10.111], [9.003, 0.622, 8.027], [7.481, 0.161, 7.597], [0.437, 10.491, 11.483], [3.524, 4.967, 23.821], [4.674, 3.216, 24.246], [7.678, 8.408, 20.083], [5.102, 3.158, 19.066], [-0.222, 6.689, 18.864], [8.17, 10.108, 13.814], [9.924, 3.226, 24.25], [1.482, 10.24, 20.534], [1.254, 8.225, 18.48], [1.108, 3.23, 20.568], [2.232, 3.224, 24.196], [8.757, 10.226, 20.427], [4.995, 4.968, 22.432], [6.457, 1.643, 18.572], [1.764, 0.919, 15.904], [4.994, 8.469, 22.429], [9.921, 10.225, 24.245], [5.332, 10.382, 18.621], [7.479, 10.223, 24.195], [7.521, 8.473, 22.238], [4.995, 1.471, 22.427], [6.423, 4.649, 18.478], [2.229, 10.221, 24.192], [4.404, 7.775, 16.459], [7.612, 1.406, 14.546], [2.273, 1.476, 22.237], [1.251, 1.717, 18.552], [2.272, 8.475, 22.233], [6.945, 6.725, 16.923], [4.671, 10.22, 24.242], [4.669, 6.718, 24.244], [3.649, 9.315, 18.823], [6.278, 8.37, 16.046], [0.86, 10.226, 22.719], [2.418, 1.64, 20.146], [7.522, 4.972, 22.24], [9.92, 6.722, 24.246], [3.904, 1.461, 18.742], [7.478, 6.726, 24.195], [6.4, 8.652, 18.408], [6.113, 3.22, 22.72], [7.806, 1.488, 20.101], [0.863, 3.226, 22.721], [3.707, 4.44, 18.202], [6.361, 6.689, 20.435], [7.524, 1.475, 22.239], [8.894, 6.631, 20.412], [7.481, 3.223, 24.197], [2.495, 4.964, 20.037], [3.522, 8.469, 23.818], [8.772, 8.472, 23.823], [7.699, 4.983, 20.131], [6.109, 6.719, 22.721], [8.775, 4.972, 23.824], [2.228, 6.724, 24.188], [3.527, 1.469, 23.821], [1.095, 6.71, 20.574], [-0.201, 3.254, 18.826], [6.11, 10.221, 22.72], [-0.256, 8.475, 22.433], [5.379, 10.309, 16.589], [6.354, 3.236, 20.647], [6.244, 9.493, 14.157], [6.413, 4.369, 14.962], [8.776, 1.475, 23.824], [2.44, 8.311, 20.075], [-0.255, 1.478, 22.433], [2.273, 4.97, 22.235], [0.858, 6.724, 22.717], [8.866, 3.235, 20.337], [3.656, 3.303, 20.501], [-0.256, 4.974, 22.431], [4.48, 8.051, 13.234], [6.21, 10.262, 20.52], [0.02, 3.282, 16.785], [2.37, 3.014, 16.665], [2.703, 9.355, 16.447], [9.102, 8.349, 18.692], [-0.154, 10.156, 18.966], [4.031, 2.575, 15.304], [1.911, 4.283, 14.868], [6.208, 7.046, 14.434], [2.534, 8.293, 12.066], [1.092, 4.976, 18.614], [3.579, 6.655, 19.857], [9.16, 1.504, 18.436], [5.643, 2.571, 12.703], [5.178, 6.558, 18.325], [9.113, 4.57, 14.68], [0.293, 6.698, 12.728], [-0.244, 9.751, 16.837], [3.446, 3.593, 13.566], [6.68, 5.227, 12.585], [7.993, 4.987, 16.536], [10.129, 1.288, 16.05], [0.418, 5.78, 14.695], [5.225, 0.904, 14.702], [1.517, 10.128, 13.306], [3.517, 9.793, 14.357], [8.574, 8.62, 15.259], [7.852, 3.379, 13.419], [9.042, 4.982, 18.491]]}, "run_times": ["melt and quench of 2 cells with the learned potential PET-MAD, 64 runs (174 atoms): 2,222 to 5,512 s each on 4 vCPUs (AMD EPYC, Intel Xeon).", "r²SCAN relaxation, 128 runs (174 atoms): 111 to 937 s each on 16 vCPUs (AMD EPYC, Intel Xeon).", "HSE06 single point, 4 runs (174 atoms): 446 to 554 s each on 16 vCPUs (AMD EPYC)."]}